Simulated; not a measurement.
{"material": "amorphous SiO₂/largely crystalline HfO₂ with an oxide layer of 50% Ge and 50% Pm", "family": "dipole layers between amorphous silica and largely crystalline hafnia", "design": {"dopant": "Pm", "codopant": "Ge", "share": 50}, "added_cations_1e14_per_cm2": {"Ge": 3.63, "Pm": 3.63}, "method": "Learned potentials made this structure. NEP89 quenched the two films, and PET-MAD relaxed them, and then, with every mass set to 25 u, melted the middle of the stack at 5000 K, held it at 3200 K for 4.5 ps, cooled it to 1400 K in 9 ps and then to 100 K, and relaxed it. r²SCAN in our DFT code at 500 eV (PAW, Γ point, dipole correction) then relaxed it for up to 12 steps, towards 0.12 eV/Å. Atoms tagged 0 stayed where the potentials put them, and those tagged 2 moved as one body. The undoped stacks' and crystalline oxides' values were calculated beforehand in our DFT code, with the same PAW files. A threshold shift is the vacuum step of a blank, which is the same stack with a layer of HfO₂, less this stack's. The learned potential is poor for open 4f shells, so it melted La in place of Pm, and only the DFT relaxation tells the two apart. There Pm is trivalent, with its 4f electrons held in the core, so their levels are left out of the gap.", "check_against_measurements": "This method missed its check: for six elements, differences between mean shifts were 0.32 V off, where 0.25 was allowed and predicting no change gives 0.44. That supports a large change's direction, and not its size. The other quantities are unchecked. No measured shift was compared for Ge. No measured shift was compared for Pm.", "limits": "There is no silicon channel, gate metal or fixed charge, and the layer was put at the interface by hand. The potentials have no explicit long-range electrostatics. PET-MAD's energies favour large dipoles more than r²SCAN's do, so it probably exaggerates differences between layers. The slab's free faces can set its gap. The melt's height is fixed by an assumed volume for each oxide, which the added thickness mostly repeats.", "note": "This is one small glass. Its step scatters from glass to glass by 0.6 to 1.2 V, depending on the layer, so only the mean of many is a prediction. A state's shares are as our DFT code divides it among the atoms, and another division would give other shares.", "caution": "Some of these results are doubtful; see the notes after them.", "zero_of_the_shifts": "The blank only adds HfO₂ to HfO₂, which should shift nothing, yet its vacuum step lies 0.26 ± 0.05 V from that of the stack with no layer, for an unknown cause. So the zero of these shifts is unsure by about that much, and those from the blank were mostly more negative than the measured ones. This layer's mean shift is negative from the blank and positive from the stack with no layer, so the calculation doesn't show which way it moves a threshold.", "threshold_shift_of_all_cells_V": {"mean": -0.233, "standard_error": 0.072, "cells": 126, "mean_from_the_stack_with_no_layer": 0.036}, "r2SCAN": {"vacuum_step_hafnia_less_silica_eV": -2.249, "slab_gap_eV": 3.728, "highest_filled_state_shares": {"Si": 0.04, "O": 0.95, "Hf": 0.0, "Ge": 0.0, "Pm": 0.01}, "lowest_empty_state_shares": {"Si": 0.0, "O": 0.39, "Hf": 0.6, "Ge": 0.0, "Pm": 0.0}, "threshold_shift_V": 0.397, "largest_force_left_eV_per_angstrom": 0.064, "dopants": {"Ge": {"effective_coordination_number": 4.17, "oxygen_bond_angstrom": 1.767, "share_of_its_oxygens_on_Si": 0.41, "share_of_its_oxygens_on_Hf": 0.47}, "Pm": {"effective_coordination_number": 4.73, "oxygen_bond_angstrom": 2.327, "share_of_its_oxygens_on_Si": 0.58, "share_of_its_oxygens_on_Hf": 0.47}}, "Si_O_Si_bridges": 40, "oxygens_on_one_Si": 17, "O_O_bonds": 0}, "structure_from_the_learned_potentials": {"cell_angstrom": [10.5, 10.5, 29.0], "elements": "Si Si Si O O O O O Si O O O O O O O O O Si O Si O O O Si O O O O O Si O Si O O Si Si O Si Si Si O O O Si O O O Si O O Si O Si Si O O O O O O O O Si O O O Si Si O Si Si Hf O O Hf Hf O Hf O O O O O O Hf O Hf O Hf Hf O O Hf Hf O O O O Hf O O Hf O O O O Hf Hf Hf O Hf O O O O O Hf O O O O O Hf O Hf Hf O Hf O O O Hf O Hf O O O O O Hf O O O O Ge Pm O O O Ge O Pm Ge O O O Pm Pm O O O O O Ge O", "tags": "1010001100100101101101001010101101011000111101100110110100011001010110001221222122211212222212121222111211211122111121211121212211112222212111211111111111111111111111", "positions_angstrom": [[5.174, 2.12, 13.884], [5.356, 6.507, 5.729], [5.357, 1.969, 9.044], [4.18, 5.397, 5.568], [1.628, 4.806, 5.496], [1.114, 8.47, 7.663], [5.612, 0.886, 10.207], [4.519, 3.218, 9.614], [8.049, 5.33, 5.941], [6.78, 2.412, 8.394], [2.075, 10.05, 12.269], [6.089, 2.103, 5.877], [2.906, 4.525, 7.792], [7.594, 0.726, 12.0], [0.042, 10.028, 5.864], [6.725, 2.652, 13.774], [4.035, 7.314, 11.41], [6.75, 5.894, 5.136], [2.921, 7.053, 10.088], [5.032, 0.931, 12.789], [1.043, 8.726, 6.071], [5.695, 7.974, 9.535], [2.514, 9.02, 5.512], [9.442, 9.755, 8.197], [0.869, 1.905, 9.26], [4.476, 9.098, 7.415], [2.194, 5.683, 12.878], [7.927, 3.803, 6.449], [4.68, 1.673, 15.375], [8.487, 1.21, 6.646], [9.535, 3.822, 10.586], [1.774, 0.751, 9.93], [0.017, 8.71, 8.821], [0.289, 4.472, 11.362], [3.513, 2.834, 5.855], [1.81, 9.835, 10.702], [8.246, 7.186, 15.666], [0.571, 7.324, 5.41], [4.574, 1.642, 6.228], [4.758, 7.742, 8.249], [6.033, 0.345, 11.658], [1.833, 3.167, 9.461], [6.039, 9.238, 11.739], [9.991, 2.368, 10.004], [0.358, 5.767, 5.849], [1.33, 1.136, 14.594], [0.304, 9.25, 10.335], [5.62, 6.753, 7.312], [9.351, 6.058, 8.375], [1.374, 6.797, 10.584], [9.031, 4.87, 9.441], [4.083, 9.208, 5.834], [3.312, 5.327, 10.28], [0.145, 2.3, 14.831], [9.804, 0.37, 7.068], [9.59, 7.414, 9.191], [4.896, 7.964, 5.11], [0.142, 5.61, 7.47], [4.504, 1.344, 7.833], [6.479, 6.724, 11.906], [4.17, 3.383, 13.708], [0.369, 1.413, 7.773], [4.37, 0.25, 5.41], [3.158, 4.069, 9.301], [9.456, 5.36, 5.114], [10.351, 6.616, 12.771], [3.315, 7.041, 8.415], [0.952, 5.869, 11.856], [5.579, 7.78, 11.136], [8.207, 6.273, 7.261], [3.06, 4.377, 6.169], [7.349, 2.369, 6.858], [6.187, 7.444, 18.228], [9.885, 5.194, 23.834], [6.389, 8.0, 23.889], [2.91, 7.598, 18.656], [1.139, 9.152, 23.458], [9.887, 10.443, 23.835], [8.136, 3.901, 23.463], [6.792, 5.386, 17.954], [1.137, 7.682, 22.068], [1.136, 5.157, 21.876], [2.886, 5.194, 23.83], [9.542, 2.006, 13.662], [6.41, 3.698, 19.945], [2.887, 1.318, 22.36], [2.834, 1.134, 20.13], [8.139, 9.15, 23.463], [6.384, 2.751, 23.89], [6.386, 1.314, 22.365], [1.137, 3.902, 23.458], [8.135, 2.43, 22.076], [6.386, 0.994, 20.26], [2.888, 6.568, 22.36], [8.116, 10.197, 19.849], [4.646, 10.407, 21.877], [8.406, 5.515, 15.726], [2.888, 8.004, 23.885], [4.642, 5.158, 21.878], [4.638, 3.901, 23.46], [10.006, 6.082, 20.141], [10.027, 2.033, 16.296], [1.12, 10.121, 19.76], [8.138, 7.681, 22.074], [7.332, 2.905, 16.805], [6.451, 9.05, 19.542], [8.136, 5.154, 21.88], [4.796, 4.866, 19.583], [10.132, 7.488, 18.361], [6.33, 2.268, 18.464], [4.64, 7.682, 22.072], [9.885, 1.315, 22.362], [4.891, 3.647, 17.851], [2.687, 2.57, 17.096], [4.396, 8.846, 17.989], [9.831, 9.042, 19.68], [8.136, 10.405, 21.88], [7.992, 5.252, 19.706], [6.386, 5.192, 23.837], [2.924, 9.06, 20.086], [2.868, 6.301, 20.251], [9.684, 7.57, 16.413], [1.136, 10.407, 21.876], [9.736, 2.087, 18.207], [9.89, 8.003, 23.886], [4.701, 10.171, 19.694], [4.641, 9.152, 23.46], [1.135, 2.43, 22.069], [1.273, 5.006, 19.811], [8.115, 7.666, 14.178], [3.114, 5.393, 15.444], [3.046, 3.782, 19.752], [6.388, 6.565, 22.364], [4.638, 2.432, 22.07], [9.886, 6.566, 22.361], [6.388, 10.442, 23.838], [2.888, 10.444, 23.828], [6.947, 7.745, 16.462], [2.885, 2.754, 23.884], [8.047, 0.892, 18.273], [3.994, 3.739, 15.983], [1.216, 0.886, 18.209], [9.888, 2.753, 23.887], [9.89, 1.029, 20.185], [4.774, 0.975, 18.208], [1.171, 9.996, 13.788], [3.019, 0.212, 16.369], [8.288, 3.504, 11.592], [5.698, 4.777, 15.39], [0.708, 3.787, 14.761], [8.1, 2.236, 12.777], [2.814, 8.807, 10.013], [0.956, 5.972, 14.946], [2.368, 2.343, 18.826], [1.276, 6.188, 18.154], [4.428, 6.321, 18.18], [1.309, 8.758, 18.127], [8.769, 8.231, 12.203], [4.482, 5.592, 13.176], [8.872, 3.739, 18.845], [8.216, 7.146, 18.778], [2.124, 9.112, 14.958], [6.216, 6.349, 20.233], [10.069, 9.585, 13.417], [7.088, 4.568, 16.402], [0.805, 3.223, 19.039]]}, "structure_after_r2SCAN": {"cell_angstrom": [10.5, 10.5, 29.0], "elements": "Si Si Si O O O O O Si O O O O O O O O O Si O Si O O O Si O O O O O Si O Si O O Si Si O Si Si Si O O O Si O O O Si O O Si O Si Si O O O O O O O O Si O O O Si Si O Si Si Hf O O Hf Hf O Hf O O O O O O Hf O Hf O Hf Hf O O Hf Hf O O O O Hf O O Hf O O O O Hf Hf Hf O Hf O O O O O Hf O O O O O Hf O Hf Hf O Hf O O O Hf O Hf O O O O O Hf O O O O Ge Pm O O O Ge O Pm Ge O O O Pm Pm O O O O O Ge O", "tags": "1010001100100101101101001010101101011000111101100110110100011001010110001221222122211212222212121222111211211122111121211121212211112222212111211111111111111111111111", "positions_angstrom": [[5.064, 2.142, 13.755], [5.356, 6.507, 5.729], [5.358, 1.965, 9.039], [4.18, 5.397, 5.568], [1.628, 4.806, 5.496], [1.114, 8.47, 7.663], [5.612, 0.84, 10.168], [4.507, 3.203, 9.627], [8.049, 5.33, 5.941], [6.78, 2.412, 8.394], [2.095, 10.085, 12.236], [6.089, 2.103, 5.877], [2.906, 4.525, 7.792], [7.563, 0.687, 11.984], [0.042, 10.028, 5.864], [6.618, 2.677, 13.676], [3.901, 7.396, 11.416], [6.75, 5.894, 5.136], [2.875, 7.075, 10.051], [4.975, 0.907, 12.709], [1.043, 8.726, 6.071], [5.657, 7.934, 9.569], [2.514, 9.02, 5.512], [9.442, 9.755, 8.197], [0.848, 1.94, 9.251], [4.476, 9.098, 7.415], [2.017, 5.784, 12.823], [7.927, 3.803, 6.449], [4.556, 1.723, 15.245], [8.487, 1.21, 6.646], [9.452, 3.824, 10.555], [1.735, 0.778, 9.922], [0.017, 8.71, 8.821], [0.149, 4.519, 11.38], [3.513, 2.834, 5.855], [1.78, 9.865, 10.678], [8.06, 7.32, 15.408], [0.571, 7.324, 5.41], [4.574, 1.642, 6.228], [4.758, 7.742, 8.249], [6.008, 0.298, 11.621], [1.808, 3.204, 9.483], [6.053, 9.185, 11.727], [9.964, 2.384, 9.993], [0.358, 5.767, 5.849], [1.296, 1.258, 14.511], [0.262, 9.263, 10.354], [5.62, 6.753, 7.312], [9.351, 6.058, 8.375], [1.31, 6.76, 10.445], [8.982, 4.866, 9.404], [4.083, 9.208, 5.834], [3.326, 5.34, 10.304], [0.063, 2.379, 14.706], [9.804, 0.37, 7.068], [9.571, 7.425, 9.188], [4.896, 7.964, 5.11], [0.142, 5.61, 7.47], [4.504, 1.344, 7.833], [6.216, 6.584, 11.954], [4.042, 3.385, 13.521], [0.369, 1.413, 7.773], [4.37, 0.25, 5.41], [3.156, 4.077, 9.309], [9.456, 5.36, 5.114], [10.224, 6.779, 12.637], [3.315, 7.041, 8.415], [0.808, 5.949, 11.764], [5.486, 7.743, 11.168], [8.207, 6.273, 7.261], [3.06, 4.377, 6.169], [7.349, 2.369, 6.858], [5.995, 7.556, 17.993], [9.67, 5.268, 23.61], [6.173, 8.075, 23.665], [2.702, 7.71, 18.423], [0.924, 9.226, 23.234], [9.672, 10.518, 23.611], [7.921, 3.976, 23.239], [6.602, 5.509, 17.709], [0.922, 7.757, 21.844], [0.92, 5.232, 21.652], [2.671, 5.269, 23.606], [9.506, 2.077, 13.501], [6.218, 3.802, 19.709], [2.672, 1.393, 22.136], [2.638, 1.232, 19.945], [7.924, 9.226, 23.239], [6.169, 2.826, 23.666], [6.171, 1.39, 22.141], [0.921, 3.977, 23.234], [7.919, 2.505, 21.852], [6.175, 1.094, 20.042], [2.673, 6.643, 22.136], [7.901, 10.294, 19.618], [4.43, 10.482, 21.653], [8.149, 5.648, 15.408], [2.673, 8.079, 23.661], [4.427, 5.233, 21.654], [4.422, 3.976, 23.236], [9.805, 6.179, 19.92], [9.864, 2.073, 16.125], [0.904, 10.196, 19.538], [7.922, 7.756, 21.85], [7.126, 3.045, 16.573], [6.242, 9.152, 19.316], [7.921, 5.229, 21.656], [4.593, 4.97, 19.35], [9.926, 7.565, 18.126], [6.13, 2.394, 18.222], [4.424, 7.757, 21.848], [9.67, 1.39, 22.139], [4.703, 3.768, 17.624], [2.508, 2.663, 16.898], [4.163, 8.996, 17.76], [9.594, 9.143, 19.431], [7.921, 10.48, 21.656], [7.787, 5.351, 19.468], [6.171, 5.267, 23.613], [2.718, 9.149, 19.873], [2.64, 6.399, 20.024], [9.522, 7.6, 16.17], [0.92, 10.482, 21.652], [9.544, 2.182, 18.016], [9.675, 8.078, 23.662], [4.495, 10.274, 19.483], [4.426, 9.226, 23.237], [0.92, 2.505, 21.845], [1.067, 5.101, 19.576], [7.951, 7.925, 13.973], [2.892, 5.491, 15.323], [2.85, 3.89, 19.519], [6.173, 6.64, 22.14], [4.422, 2.507, 21.846], [9.671, 6.641, 22.138], [6.172, 10.516, 23.615], [2.673, 10.519, 23.604], [6.785, 7.879, 16.255], [2.67, 2.829, 23.66], [7.84, 1.009, 18.062], [3.771, 3.833, 15.758], [1.083, 0.954, 18.002], [9.672, 2.828, 23.663], [9.687, 1.115, 19.964], [4.55, 1.098, 18.023], [1.176, 10.1, 13.736], [2.954, 0.368, 16.251], [8.156, 3.488, 11.486], [5.455, 4.909, 15.16], [0.575, 3.882, 14.695], [8.007, 2.252, 12.702], [2.73, 8.822, 9.951], [0.789, 6.037, 14.783], [2.184, 2.426, 18.622], [1.066, 6.259, 17.909], [4.235, 6.447, 17.978], [1.074, 8.835, 17.944], [8.817, 8.493, 12.12], [4.293, 5.587, 12.986], [8.696, 3.852, 18.61], [8.014, 7.248, 18.567], [2.095, 9.234, 14.934], [6.014, 6.443, 20.009], [10.066, 9.734, 13.364], [6.867, 4.7, 16.139], [0.618, 3.29, 18.858]]}, "notes_on_the_results": {"known_limit": "Where our DFT code holds a lanthanide's 4f shell in the core, it uses pslibrary's PAW files with an added f projector. That projector was set by agreement with VASP, so a repeat in VASP isn't wholly independent. "}, "run_times": ["melt and quench of 2 cells with the learned potential PET-MAD, 64 runs (166 atoms): 2,229 to 7,440 s each on 4 vCPUs (AMD EPYC, Intel Xeon).", "r²SCAN relaxation in our DFT code, 127 runs (166 atoms): 146 to 2,264 s each on 16 vCPUs (AMD EPYC, Intel Xeon).", "HSE06 single point in our DFT code, 4 runs (166 atoms): 524 to 1,050 s each on 16 vCPUs (AMD EPYC, Intel Xeon)."]}